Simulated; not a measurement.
{"material": "amorphous SiO₂/largely crystalline HfO₂ with an oxide layer of 75% Ag and 25% Mg", "family": "dipole layers between amorphous silica and largely crystalline hafnia", "design": {"dopant": "Mg", "codopant": "Ag", "share": 75}, "added_cations_1e14_per_cm2": {"Ag": 5.44, "Mg": 1.81}, "method": "Learned potentials made this structure. NEP89 quenched the two films, and PET-MAD relaxed them, and then, with every mass set to 25 u, melted the middle of the stack at 5000 K, held it at 3200 K for 4.5 ps, cooled it to 1400 K in 9 ps and then to 100 K, and relaxed it. r²SCAN at 500 eV (PAW, Γ point, dipole correction) then relaxed it for up to 12 steps, towards 0.12 eV/Å. Atoms tagged 0 stayed where the potentials put them, and those tagged 2 moved as one body. The undoped stacks' and crystalline oxides' values were calculated beforehand in the DFT code, with the same PAW files. A threshold shift is the vacuum step of a blank, which is the same stack with a layer of HfO₂, less this stack's.", "check_against_measurements": "This method missed its check: for six elements, differences between mean shifts were 0.32 V off, where 0.25 was allowed and predicting no change gives 0.44. That supports a large change's direction, and not its size. The other quantities are unchecked. No measured shift was compared for Ag.", "limits": "There is no silicon channel, gate metal or fixed charge, and the layer was put at the interface by hand. The potentials have no explicit long-range electrostatics. PET-MAD's energies favour large dipoles more than r²SCAN's do, so it probably exaggerates differences between layers. The slab's free faces can set its gap. The melt's height is fixed by an assumed volume for each oxide, which the added thickness mostly repeats.", "note": "This is one small glass. Its step scatters from glass to glass by 0.6 to 1.2 V, depending on the layer, so only the mean of many is a prediction. A state's shares are as the DFT code divides it among the atoms, and another division would give other shares.", "zero_of_the_shifts": "The blank only adds HfO₂ to HfO₂, which should shift nothing, yet its vacuum step lies 0.26 ± 0.05 V from that of the stack with no layer, for an unknown cause. So the zero of these shifts is unsure by about that much, and those from the blank were mostly more negative than the measured ones.", "threshold_shift_of_all_cells_V": {"mean": -0.831, "standard_error": 0.078, "cells": 123, "mean_from_the_stack_with_no_layer": -0.569}, "r2SCAN": {"vacuum_step_hafnia_less_silica_eV": -1.549, "slab_gap_eV": 2.519, "highest_filled_state_shares": {"O": 0.4, "Si": 0.02, "Hf": 0.0, "Ag": 0.58, "Mg": 0.0}, "lowest_empty_state_shares": {"O": 0.49, "Si": 0.02, "Hf": 0.11, "Ag": 0.38, "Mg": 0.0}, "threshold_shift_V": 0.134, "largest_force_left_eV_per_angstrom": 0.088, "dopants": {"Ag": {"effective_coordination_number": 3.13, "oxygen_bond_angstrom": 2.323, "share_of_its_oxygens_on_Si": 0.5, "share_of_its_oxygens_on_Hf": 0.67}, "Mg": {"effective_coordination_number": 4.06, "oxygen_bond_angstrom": 1.987, "share_of_its_oxygens_on_Si": 0.33, "share_of_its_oxygens_on_Hf": 0.67}}, "Si_O_Si_bridges": 43, "oxygens_on_one_Si": 10, "O_O_bonds": 0}, "structure_from_the_learned_potentials": {"cell_angstrom": [10.5, 10.5, 28.0], "elements": "O O O O O Si Si O Si Si Si O Si Si O O O Si O Si Si O O Si Si Si O O O O O Si O O O O O O O O Si O O O Si O O O O O O O O Si O O O Si Si O Si Si Si O Si O Si O O O O O Hf O O O Hf O Hf O O O O O O O Hf O O O Hf Hf O O O O Hf O O O O O O Hf Hf O Hf O Hf O O Hf O O Hf Hf O O Hf O Hf O Hf O Hf O Hf O O Hf O Hf O O Hf O O O O O O O Hf Hf Ag Mg Ag Ag Mg O Ag O O Ag O Ag O", "tags": "1010110000001111001011010011000100110011101000010101110010110100101101102112222212121122122122212121111111122221112221122112111222121212212112111111111111111", "positions_angstrom": [[10.029, 7.889, 11.2], [6.463, 9.793, 5.11], [7.246, 4.947, 12.189], [7.145, 3.904, 5.491], [4.57, 4.526, 14.412], [9.356, 0.767, 8.865], [5.062, 9.721, 5.948], [4.737, 3.018, 6.034], [2.286, 0.317, 6.028], [1.471, 7.931, 7.297], [6.609, 5.971, 8.383], [3.157, 4.156, 7.764], [3.023, 5.607, 11.65], [8.782, 4.412, 11.843], [1.154, 8.095, 8.905], [2.621, 4.326, 12.668], [5.326, 6.929, 8.009], [5.747, 4.28, 6.226], [2.273, 6.851, 12.237], [3.699, 2.698, 7.224], [0.402, 8.78, 10.183], [4.714, 2.278, 11.1], [3.79, 0.089, 5.392], [2.984, 4.346, 14.284], [8.681, 3.822, 6.059], [6.807, 9.943, 8.378], [9.93, 9.994, 9.655], [4.224, 8.596, 11.01], [4.597, 8.189, 5.838], [6.177, 4.528, 7.777], [0.676, 4.201, 8.403], [3.823, 1.838, 9.886], [8.748, 3.639, 7.679], [8.982, 10.395, 5.171], [9.804, 5.25, 12.724], [6.746, 5.91, 9.941], [1.889, 9.407, 6.74], [8.011, 6.479, 7.663], [9.808, 2.141, 9.579], [7.703, 0.741, 8.858], [2.168, 4.132, 9.064], [4.516, 2.015, 8.443], [3.14, 0.379, 17.339], [9.978, 0.842, 7.387], [9.97, 1.032, 5.771], [5.452, 10.163, 7.487], [8.366, 7.775, 5.348], [2.395, 2.698, 9.819], [2.732, 6.909, 7.045], [1.562, 9.423, 11.137], [0.962, 0.732, 5.164], [5.307, 1.62, 13.859], [3.368, 0.276, 9.91], [3.112, 9.772, 11.135], [9.45, 2.54, 5.412], [2.49, 1.681, 6.901], [6.48, 7.525, 11.898], [7.912, 9.303, 5.689], [5.814, 8.838, 11.22], [6.499, 9.18, 9.782], [9.066, 6.73, 6.403], [6.218, 5.966, 11.457], [4.341, 6.862, 6.699], [4.889, 5.607, 5.794], [4.858, 0.16, 13.389], [9.337, 5.275, 5.721], [9.732, 3.653, 8.974], [5.998, 10.044, 12.326], [0.046, 7.358, 6.733], [2.492, 5.275, 10.135], [9.154, 4.483, 10.248], [7.828, 9.237, 7.323], [9.797, 9.447, 21.35], [9.09, 8.324, 16.852], [8.821, 10.47, 14.416], [0.41, 0.697, 21.07], [7.129, 7.696, 22.441], [5.977, 2.446, 22.88], [4.538, 2.445, 21.36], [3.169, 9.438, 22.822], [9.602, 9.433, 19.262], [0.725, 5.947, 22.886], [10.362, 2.564, 15.014], [5.978, 5.95, 22.88], [4.594, 9.7, 14.67], [9.666, 2.438, 19.189], [7.13, 4.197, 22.446], [3.168, 5.941, 22.834], [2.067, 5.484, 14.964], [0.411, 4.195, 21.073], [9.795, 2.447, 21.353], [4.822, 7.583, 18.559], [3.132, 0.695, 20.875], [5.658, 4.195, 21.064], [3.169, 2.437, 22.839], [3.423, 0.048, 12.558], [9.796, 5.947, 21.349], [5.425, 1.351, 16.552], [0.726, 2.444, 22.89], [9.966, 5.132, 16.693], [4.632, 2.542, 19.254], [1.695, 2.858, 17.796], [10.136, 0.602, 16.987], [5.02, 0.786, 18.364], [0.983, 6.389, 16.275], [4.622, 9.461, 19.228], [5.392, 3.002, 15.412], [5.659, 7.693, 21.055], [4.54, 5.943, 21.36], [3.135, 7.683, 20.874], [8.416, 2.45, 22.818], [8.592, 7.739, 18.658], [7.032, 0.332, 18.277], [4.56, 5.691, 19.232], [1.878, 7.692, 22.459], [1.876, 4.192, 22.466], [8.385, 4.197, 20.861], [2.003, 5.735, 17.861], [8.719, 2.019, 14.193], [8.385, 0.701, 20.861], [7.126, 0.697, 22.443], [9.573, 6.083, 19.205], [10.267, 9.317, 15.583], [8.417, 9.447, 22.811], [3.032, 4.188, 18.428], [2.684, 2.862, 14.971], [8.905, 0.678, 18.602], [3.133, 4.184, 20.882], [0.727, 9.444, 22.887], [4.542, 9.443, 21.352], [0.043, 7.618, 14.554], [1.878, 0.693, 22.461], [1.398, 8.38, 16.625], [0.413, 7.697, 21.065], [9.296, 4.28, 18.376], [5.978, 9.447, 22.873], [8.417, 5.95, 22.813], [4.106, 7.928, 16.827], [8.388, 7.694, 20.858], [4.525, 3.977, 17.134], [7.502, 4.08, 17.966], [5.656, 0.697, 21.058], [1.325, 1.817, 16.116], [3.086, 9.423, 16.017], [6.903, 10.298, 15.746], [5.828, 4.166, 18.782], [2.492, 2.102, 12.429], [6.832, 2.114, 11.2], [0.417, 6.871, 12.707], [7.375, 3.089, 15.117], [1.655, 0.266, 19.043], [8.724, 2.821, 12.349], [1.498, 0.003, 15.131], [8.933, 9.188, 12.586], [6.723, 7.445, 18.273], [8.908, 5.068, 14.757], [4.662, 5.636, 11.594]]}, "structure_after_r2SCAN": {"cell_angstrom": [10.5, 10.5, 28.0], "elements": "O O O O O Si Si O Si Si Si O Si Si O O O Si O Si Si O O Si Si Si O O O O O Si O O O O O O O O Si O O O Si O O O O O O O O Si O O O Si Si O Si Si Si O Si O Si O O O O O Hf O O O Hf O Hf O O O O O O O Hf O O O Hf Hf O O O O Hf O O O O O O Hf Hf O Hf O Hf O O Hf O O Hf Hf O O Hf O Hf O Hf O Hf O Hf O O Hf O Hf O O Hf O O O O O O O Hf Hf Ag Mg Ag Ag Mg O Ag O O Ag O Ag O", "tags": "1010110000001111001011010011000100110011101000010101110010110100101101102112222212121122122122212121111111122221112221122112111222121212212112111111111111111", "positions_angstrom": [[10.066, 7.852, 11.154], [6.463, 9.793, 5.11], [7.332, 5.0, 12.192], [7.145, 3.904, 5.491], [4.827, 4.506, 14.283], [9.353, 0.77, 8.867], [5.062, 9.721, 5.948], [4.737, 3.018, 6.034], [2.286, 0.317, 6.028], [1.471, 7.931, 7.297], [6.609, 5.971, 8.383], [3.157, 4.156, 7.764], [3.098, 5.596, 11.612], [8.85, 4.436, 11.82], [1.182, 8.111, 8.903], [2.768, 4.299, 12.626], [5.326, 6.929, 8.009], [5.747, 4.28, 6.226], [2.364, 6.839, 12.219], [3.699, 2.698, 7.224], [0.425, 8.792, 10.172], [4.653, 2.264, 11.119], [3.79, 0.089, 5.392], [3.239, 4.317, 14.204], [8.681, 3.822, 6.059], [6.807, 9.943, 8.378], [9.951, 10.01, 9.669], [4.246, 8.6, 10.995], [4.597, 8.189, 5.838], [6.177, 4.528, 7.777], [0.676, 4.201, 8.403], [3.804, 1.83, 9.874], [8.748, 3.639, 7.679], [8.982, 10.395, 5.171], [9.917, 5.229, 12.693], [6.803, 5.928, 9.934], [1.889, 9.407, 6.74], [8.011, 6.479, 7.663], [9.813, 2.145, 9.576], [7.706, 0.73, 8.859], [2.165, 4.124, 9.055], [4.516, 2.015, 8.443], [3.419, 0.358, 17.291], [9.978, 0.842, 7.387], [9.97, 1.032, 5.771], [5.452, 10.163, 7.487], [8.366, 7.775, 5.348], [2.375, 2.685, 9.807], [2.732, 6.909, 7.045], [1.576, 9.421, 11.159], [0.962, 0.732, 5.164], [5.437, 1.63, 13.777], [3.358, 0.268, 9.897], [3.132, 9.77, 11.134], [9.45, 2.54, 5.412], [2.49, 1.681, 6.901], [6.513, 7.544, 11.9], [7.912, 9.303, 5.689], [5.838, 8.834, 11.183], [6.521, 9.124, 9.745], [9.066, 6.73, 6.403], [6.281, 5.986, 11.446], [4.341, 6.862, 6.699], [4.889, 5.607, 5.794], [4.946, 0.183, 13.309], [9.337, 5.275, 5.721], [9.735, 3.65, 8.964], [6.059, 10.074, 12.231], [0.046, 7.358, 6.733], [2.511, 5.266, 10.12], [9.181, 4.511, 10.224], [7.828, 9.237, 7.323], [10.146, 9.476, 21.272], [9.367, 8.338, 16.787], [9.05, 10.459, 14.343], [0.759, 0.726, 20.992], [7.477, 7.725, 22.363], [6.326, 2.475, 22.802], [4.887, 2.474, 21.282], [3.518, 9.467, 22.744], [9.905, 9.465, 19.182], [1.074, 5.976, 22.808], [10.645, 2.555, 14.836], [6.327, 5.979, 22.802], [4.778, 9.702, 14.585], [10.008, 2.443, 19.126], [7.478, 4.226, 22.368], [3.517, 5.97, 22.756], [2.367, 5.456, 14.941], [0.759, 4.224, 20.995], [10.143, 2.476, 21.274], [5.124, 7.606, 18.502], [3.481, 0.724, 20.797], [6.006, 4.224, 20.986], [3.518, 2.466, 22.761], [3.478, 0.065, 12.54], [10.145, 5.976, 21.271], [5.663, 1.349, 16.466], [1.074, 2.473, 22.812], [10.277, 5.081, 16.652], [4.951, 2.574, 19.17], [2.015, 2.852, 17.704], [10.379, 0.657, 16.88], [5.309, 0.808, 18.287], [1.266, 6.359, 16.223], [4.969, 9.485, 19.16], [5.629, 2.993, 15.325], [6.008, 7.722, 20.976], [4.889, 5.972, 21.281], [3.484, 7.712, 20.796], [8.765, 2.479, 22.74], [8.897, 7.768, 18.596], [7.324, 0.395, 18.196], [4.878, 5.702, 19.152], [2.226, 7.721, 22.381], [2.224, 4.221, 22.388], [8.734, 4.226, 20.783], [2.294, 5.731, 17.811], [8.964, 1.995, 14.112], [8.734, 0.73, 20.783], [7.475, 0.726, 22.365], [9.891, 6.116, 19.127], [10.531, 9.292, 15.488], [8.765, 9.476, 22.732], [3.344, 4.191, 18.351], [2.955, 2.84, 14.897], [9.198, 0.701, 18.525], [3.482, 4.213, 20.804], [1.075, 9.473, 22.809], [4.891, 9.472, 21.274], [0.243, 7.596, 14.487], [2.226, 0.722, 22.383], [1.652, 8.354, 16.532], [0.762, 7.726, 20.987], [9.6, 4.287, 18.357], [6.326, 9.476, 22.795], [8.766, 5.979, 22.735], [4.406, 7.944, 16.777], [8.736, 7.723, 20.78], [4.817, 3.997, 17.034], [7.824, 4.056, 17.907], [6.004, 0.726, 20.98], [1.568, 1.811, 16.013], [3.335, 9.408, 15.978], [7.073, 10.208, 15.638], [6.133, 4.19, 18.667], [2.336, 2.073, 12.398], [6.711, 2.343, 11.495], [0.503, 6.864, 12.636], [7.623, 3.028, 15.06], [1.938, 0.567, 18.959], [8.777, 2.837, 12.3], [1.756, -0.002, 15.073], [8.959, 9.147, 12.532], [7.026, 7.466, 18.222], [9.13, 5.077, 14.768], [4.731, 5.631, 11.529]]}, "run_times": ["melt and quench of 2 cells with the learned potential PET-MAD, 64 runs (157 atoms): 2,581 to 6,597 s each on 4 vCPUs (AMD EPYC, Intel Xeon).", "r²SCAN relaxation, 125 runs (157 atoms): 120 to 1,118 s each on 16 vCPUs (AMD EPYC, Intel Xeon).", "HSE06 single point, 4 runs (157 atoms): 373 to 488 s each on 16 vCPUs (AMD EPYC)."]}